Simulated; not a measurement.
{"formula": "MgCdTe2", "space_group": "R3m", "property": "barrier to an ion's migration", "of": {"ion": "Mg", "charge": 2, "mechanism": "vacancy", "path": "the easiest"}, "method": {"name": "HSE06 in a supercell, on paths from nudged elastic bands in the learned potential PET-MAD", "program": "The DFT code, with UPET 0.3.1 and ASE 3.30 for the paths", "known_error": "In our tests on 21 barriers of charged defects in insulators, nearly all of them vacancies, HSE06 missed the measured one by 0.16 eV on average and was too low in 17, where r²SCAN missed by 0.13 eV."}, "notes": ["The barrier is the least energy, above the lowest form of one isolated vacancy, at which the hops that were found join into an endless path. The energy to make the vacancy, its binding to other defects, and zero-point motion are left out.", "The potential's own figures and the size corrections come from structures that the learned potential PET-MAD relaxed and DFT didn't. The potential was trained on r²SCAN, and has no notion of charge.", "Each energy has its own size correction, for the strain between the defect and its periodic copies, which the potential finds in a cell of 256 atoms. By a sum over point charges, the charge's interaction with its copies makes the barrier too high by about 0.5 eV divided by the static permittivity, which wasn't calculated.", "HSE06 samples the supercell's whole zone with one special k-point.", "The search follows a limited number of forms and hops, and can miss a lower path.", "Fixed settings of the search for hops, unless a run says otherwise: BFGS relaxes the defect's forms to 0.015 eV/Å or for 150 steps, whichever comes first. Each hop is first relaxed halfway along, in up to 5 of the roomiest ways past the atoms in between. Only hops that may bear on a barrier, and a few more, get a band, by one of those ways. Another way gets one only if its middle lies below that band's top, so a lower way can be missed. A band starts with 5 to 9 images between its ends, and has springs of 1 eV/Å² and the improved tangent. FIRE moves it to 0.3 eV/Å or for 25 steps, and then, with its top image climbing and looser limits for the others, to 0.04 eV/Å or for 80 steps. A band that passes a resting place is split there. A top image that hasn't settled is then moved on its own, by BFGS. A hop is given up if its ends relax to other places, if over 0.12 eV/Å is left on its top image, or if an atom jumps over 2.2 Å between images. In a larger cell BFGS relaxes each form and saddle to 0.01 eV/Å or for 110 steps, with a saddle kept from moving along its band. Any band still running 120 minutes into the search is stopped, and so is any relaxation at 180 minutes.", "Fixed settings of DFT's correction of a hop: it takes up to 10 quasi-Newton steps, which start from the potential's force constants and move no atom over 0.2 Å. They end once the next is predicted to change the energy by under 0.02 eV, or 0.06 after the last that is allowed, and that change is added. A saddle whose first forces reach 0.15 eV/Å (rms) is also tested by a step off it, if any step is left. HSE06 takes its own such steps after the semilocal functional's, from that one's geometry and force constants wherever it has settled the cell.", "The values leave out spin–orbit coupling.", "The remaining notes are on the crystal's structure and ground state.", "The gap in r²SCAN+rVV10 is typically 20 to 30% too narrow, by our tests.", "With spin–orbit coupling a gap in r²SCAN+rVV10 is usually too narrow, so it needn't be nearer the real one than the gap without."], "structure": {"cell": {"a": 4.585, "c": 22.399}, "sites": [["Mg", "3a", 0, 0, 0], ["Cd", "3a", 0, 0, 0.4986], ["Te", "3a", 0, 0, 0.3725], ["Te", "3a", 0, 0, 0.8755]], "relaxed_in": "r²SCAN+rVV10", "starting_structure": "a calculated one from the Alexandria database"}, "values": {"barrier_eV": 0.82, "path_crosses_the_crystal": "in the ab plane", "hops_calculated_in_DFT": [{"between": "two Mg sites", "length_Å": 4.58, "direction": "along a", "saddle_above_the_lowest_form_eV": 0.82}], "neighbours_of_the_moving_ion": {"at_the_limiting_saddle": "5 Te at 2.68 to 3.10 Å and 1 Cd at 3.55 Å", "nearest_other_atom_there": "Mg at 3.50 Å", "nearest_Te_there_had_they_not_moved": "2.47 to 3.35 Å", "nearest_Te_when_it_is_on_its_lattice_site": "4 at 2.79 Å"}, "size_correction_in_the_barrier_eV": -0.03, "by_the_learned_potential_alone": {"barrier_eV": 0.87, "energies_along_the_limiting_hop_without_size_correction_eV": [0.0, 0.14, 0.51, 0.78, 0.88, 0.9, 0.86, 0.74, 0.48, 0.12, 0.0], "limiting_hop_bows_by_Å": 0.9}}, "ground_state": {"method": "r²SCAN+rVV10", "program": "dft", "energy_above_hull_meV_per_atom": 2, "magnetic_order": "none"}, "notes_on_the_results": {"notes": ["The supercell has 64 atoms and repeats every 13.0 Å, with the crystal's lattice held. The vacancy is made by removing Mg²⁺, against a uniform background charge, so no polaron goes with it. The lattice is r²SCAN+rVV10's, and HSE06's own could give another barrier. Nothing is added to HSE06 for the dispersion forces that the ground state's method has. The potential has no notion of charge, so its own energies may be those of another charge.", "For the vacancy, DFT's energy is that of a structure which the potential relaxed and DFT didn't, since DFT's forces on it were already small.", "For comparison, r²SCAN+rVV10 by the DFT code puts the limiting saddle 0.80 eV above the same form of the vacancy, with the same correction for the cell's size, where HSE06 has 0.82. r²SCAN+rVV10's forces were already small for the vacancy and the saddle, which it left as the potential had relaxed them.", "On the vacancy as the potential had relaxed it, HSE06 found forces of 0.05 eV/Å (rms), for which the change from relaxing, under 0.02 eV, was only estimated. On the saddle as the potential had relaxed it, HSE06 found forces of 0.05 eV/Å (rms), and took 1 step, which moved atoms by up to 0.08 Å.", "Of 4 candidate hops, the potential has a finished band for each. With no correction for the cell's size, it has the limiting hop's top at 0.90 eV. The lowest hops that this calculation left to the potential are one of 7.92 Å along ⟨−1 1 1⟩, with its top at 2.22 eV; one of 9.15 Å along ⟨2 −2 1⟩, at 2.50 eV by a path that bows 3.1 Å; one of 10.24 Å, at 3.01 eV.", "HSE06's barrier was sought only for the easiest path. In the semilocal functional, the easiest path takes 0.80 eV, and joining hops into one network in all three directions takes 2.05 eV, by a calculation that rests partly on structures which only the potential relaxed. The 2.05 eV is by Mg's own sites alone, and a path by way of Cd's is probably lower.", "In the supercell the potential has 0.90 eV for the saddle that limits its own easiest path, and on the same structures, with no atom moved, a second potential, PET-OMat, has 0.73 eV."]}, "run_times": {"this_property": ["HSE06 single point (4 atoms, 32 k-points): 14 s on 16 vCPUs (AMD EPYC).", "HSE06 single point, 3 runs (63 atoms, 1 k-point, charged cell): 85 s to 1.9 min each on 32 vCPUs (AMD EPYC), summing to 5.0 min.", "r²SCAN+rVV10 single point (4 atoms, 32 k-points): 6 s on 4 vCPUs (AMD EPYC).", "r²SCAN+rVV10 single point, 2 runs (63 atoms, 1 k-point, charged cell): 15 to 35 s each on 16 vCPUs (AMD EPYC).", "The learned potential PET-MAD, relaxations and nudged elastic bands for a vacancy's hops, then single points of the smaller cell in PET-OMat (63 atoms, at least 4 paths, minima and saddles relaxed again with 255 atoms): 5.4 min on 16 vCPUs (AMD EPYC).", "The learned potential PET-MAD, finite-difference Hessian to precondition DFT's steps, 2 runs (63 atoms): 67 s each on 4 vCPUs (AMD EPYC).", "Together these used 4.6 vCPU-hours."]}}